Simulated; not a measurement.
{"material": "A free film of polar orthorhombic (Pca2₁) Hf0.5Zr0.5O2 with (110) faces, 8 layers of cations thick, at its crystal's own lattice, with 1 × (O added as a peroxide) on each face of the cell", "series": ["A free film of polar orthorhombic (Pca2₁) Hf0.5Zr0.5O2 with (110) faces, 8 layers of cations thick, at its crystal's own lattice, with both faces ended alike. What changes is the ending.", "A free film of Hf0.5Zr0.5O2 with faces that come from the fluorite cube's {110}, 8 layers of cations thick, at its crystal's own lattice, with 1 × (O added as a peroxide) on each face of the cell. What changes is the phase and its face.", "A free film of polar orthorhombic (Pca2₁) Hf0.5Zr0.5O2 with (110) faces, 8 layers of cations thick, at its crystal's own lattice, with n × (O added as a peroxide) on each face of the cell. What changes is the number n."], "method": "Plane-wave PAW DFT in VASP 6.6.1, with static nuclei and a 600 eV cutoff, on a neutral periodic film of Zr8Hf8O34 with 14 Å of vacuum and a dipole correction. It was cut from the crystal's r²SCAN+rVV10 structure (indexed on a cell of 5.249, 5.038 and 5.061 Å at 90.0°, 90.0° and 90.0°), with a face of 5.061 × 7.274 Å at 90.0°. Hf and Zr fill alternate planes, which cross the film. Energies are on a 2×1 k-mesh that is shifted off Γ. Levels are on a 2×2 one with Γ, which can miss a band's edge, and so are HSE06's energies, as differences from r²SCAN+rVV10's. One-shot HSE06 is HSE06's energy and levels on r²SCAN+rVV10's orbitals, without self-consistency. There is no vibrational energy, substrate or electrode. The learned potential PET-MAD, with an electrostatic term of ours, relaxed 369 arrangements of a face on 1 cut of the crystal, with the inside held, and then 46 whole films. It also relaxed 3 starts made from the forms that like films take at another thickness or strain, in a smaller cell or in a like compound, or from its own with Hf and Zr exchanged. With steps from PET-MAD, r²SCAN+rVV10 relaxed 4 structures, and this is the lowest that keeps the phase. The others ended +0.02, +0.02 and +0.04 eV from it. No larger cell was searched, and no other phase unless this film or a like one fell into it. Every atom was free, with no symmetry. The other functionals' values are single points on that structure and on its crystal's. By our own marks, a film keeps its phase if at most a twentieth of its middle layers' bonds break, as few are new, and as vectors they lie within 0.35 Å of the crystal's on average. A bond that moves by over 1.2 Å counts as broken.", "known_errors": ["We have no measured energy for this sort of ending.", "The crystals' ionisation energies in HSE06, one-shot or self-consistent, against 9 from photoemission on oxides and GaN: 7% off on average (our mark is 10%), and 3 are too large in size; the changes between them are 71% off (mark 50%), and 24 of 27 go the right way. This missed our marks.", "A search with twice the effort, from another seed, found a lower form, by over 0.02 J/m², in 3 of 34 films with an ending or moved ions that keep their phase. The largest gain was 0.09 J/m², or 8% of their mean surface energy.", "The records give the forms so found, but a film with no such start may have missed as much.", "In PBEsol, Quantum ESPRESSO's energies for each area differ from VASP's by 1.1% on average, in 82 of our bare films.", "On average over the 306 of our bare Hf0.5Zr0.5O2 films that had both, one-shot HSE06 differs from self-consistent HSE06 by 0.2% in the energy for each area, +0.05 eV (+0.6%) in the ionisation energy and +0.13 eV (+2.4%) in the gap."], "doubts": ["Some of these results are doubtful; see the notes after them."], "thickness_at_the_crystal's_density_nm": 1.45, "r²SCAN+rVV10_phase": "Of the 78 bonds that its middle has as cut, it has broken 0, and it has made 0 new. As vectors they lie 0.08 Å from the crystal's. The coordination there is 6.8. So it keeps its phase.", "energies": {"about": "The film's energy over that of its crystal and the gases, for the area of its two faces, so it's their mean. The cell takes up 1 O2, as free molecules at 0 K.", "surface_energy_J_per_m2": {"r²SCAN+rVV10": 1.949, "r²SCAN": 1.743, "PBEsol": 1.571, "LDA": 1.655, "one-shot HSE06": 1.651, "HSE06": 1.641, "spread_as_percent_of_the_main_value": 19}, "the_compound's_usual_phase": "monoclinic (P2₁/c)", "the_film's_energy_over_that_phase's_crystal_and_the_gases_meV_per_cation": {"r²SCAN+rVV10": 599.2, "r²SCAN": 555.9, "PBEsol": 507.0, "LDA": 519.2, "one-shot HSE06": 541.0, "HSE06": 538.5}, "its_own_crystal's_part_of_that_meV_per_cation": {"r²SCAN+rVV10": 39.3, "r²SCAN": 55.3, "PBEsol": 55.8, "LDA": 43.9, "one-shot HSE06": 66.7, "HSE06": 67.1}, "energy_of_the_change_from_the_bare_film_eV": {"for": "each (O added as a peroxide)", "r²SCAN+rVV10": -0.031, "r²SCAN": 0.047, "PBEsol": -0.046, "LDA": -0.296, "one-shot HSE06": 0.136, "HSE06": 0.119, "methods_agree_on_the_sign": "no"}}, "r²SCAN+rVV10_stress": {"about": "The film's stress beyond its crystal's, as the mean of its two faces. It's positive where a face would shrink, and x is along the cell's first axis."}, "r²SCAN+rVV10_polarisation": {"cations'_mean_shift_against_the_anions_along_x_y_and_the_normal_A": {"in_the_crystal": [-0.289, 0.0, 0.0], "in_the_film's_middle": [-0.263, 0.0, 0.0]}, "about_that_shift": "The film's is the crystal's, plus the mean change in each middle cation's offset from the centre of the 8 anions that are its nearest in the unstrained crystal.", "that_shift_in_the_middle_along_the_crystal's_as_percent_of_it": 91}, "r²SCAN+rVV10_structure": {"about": "Coordinations are Hoppe's effective ones, with their weighted bond lengths. An anion's charge is Bader's, with its hydrogens'. A face's anions are those down to 1.2 Å under its outer layer of cations.", "space_group_within_0.05_A": "P2_1", "its_cut_leaves_two_like_faces": true, "the_crystal": {"coordination": 6.8, "bond_A": 2.139, "bader_charge_e": 2.67, "anions": ["4 O on 3 cations at 2.11 Å, -1.33 e", "4 O on 4 cations at 2.18 Å, -1.34 e"]}, "layers_of_cations_from_the_top": {"coordination": [5.9, 6.3, 6.8, 6.8, 6.8, 6.8, 6.3, 5.9], "bond_A": [2.107, 2.121, 2.137, 2.136, 2.136, 2.137, 2.121, 2.107], "bader_charge_e": [2.62, 2.66, 2.68, 2.67, 2.67, 2.68, 2.66, 2.62]}, "spacings_between_them_A": [1.448, 2.124, 1.558, 2.071, 1.558, 2.125, 1.446], "their_changes_from_the_crystal's_percent": [-8.2, 3.2, -1.2, 0.6, -1.2, 3.2, -8.2], "each_face's_anions_and_any_foreign_ones_inside": {"top": ["4 O on 3 cations at 2.10 Å, -1.30 e", "1 O of a peroxide on 1 cation at 2.07 Å, -0.62 e", "1 O of a peroxide on 2 cations at 2.26 Å, -0.73 e"], "bottom": ["4 O on 3 cations at 2.10 Å, -1.30 e", "1 O of a peroxide on 1 cation at 2.07 Å, -0.62 e", "1 O of a peroxide on 2 cations at 2.26 Å, -0.73 e"]}, "cell_A": [[5.061, 0.0, 0.0], [0.0, 7.274, 0.0], [0.0, 0.0, 29.0]], "fractional_positions": {"O": "0.9499 0.9371 0.7579; 0.0282 0.0988 0.7312; 0.5001 0.5161 0.7261; 0.9830 0.5057 0.7180; 0.5550 0.0188 0.7038; 0.0818 0.7993 0.6762; 0.9929 0.2700 0.6531; 0.4924 0.3057 0.6512; 0.5821 0.7012 0.6510; 0.4947 0.0056 0.6011; 0.0933 0.5967 0.6010; 0.9935 0.9836 0.5949; 0.6065 0.4890 0.5705; 0.1072 0.2775 0.5548; 0.4978 0.7829 0.5293; 0.6020 0.1611 0.5251; 0.9978 0.7613 0.5245; 0.4979 0.4842 0.4755; 0.1021 0.0843 0.4749; 0.9978 0.4625 0.4707; 0.6075 0.9679 0.4452; 0.1064 0.7564 0.4295; 0.4936 0.2619 0.4051; 0.5934 0.6487 0.3991; 0.9948 0.2399 0.3989; 0.0823 0.5441 0.3490; 0.9928 0.9398 0.3488; 0.4934 0.9755 0.3469; 0.5824 0.4463 0.3237; 0.0547 0.2266 0.2961; 0.4832 0.7397 0.2820; 0.0002 0.7297 0.2740; 0.5282 0.1468 0.2688; 0.4500 0.3085 0.2421", "Zr": "0.7505 0.7523 0.7164; 0.2467 0.0400 0.6595; 0.7458 0.2388 0.5910; 0.2443 0.5271 0.5338; 0.7444 0.7182 0.4662; 0.2459 0.0066 0.4091; 0.7471 0.2056 0.3405; 0.2507 0.4932 0.2836", "Hf": "0.7319 0.2869 0.7088; 0.2459 0.5338 0.6659; 0.7478 0.7544 0.5879; 0.2458 0.0094 0.5377; 0.7458 0.2360 0.4623; 0.2480 0.4910 0.4121; 0.7460 0.7119 0.3341; 0.2322 0.9587 0.2913"}}, "notes_on_the_results": {"doubts": ["Its peroxide takes another site than in the like films of HfO2 and ZrO2. The two nearly tie, but give other stresses and levels."]}, "run_times": ["a crystal's r²SCAN+rVV10 relaxation in VASP, with steps from PET-MAD, 2 runs (12 atoms): 219 to 255 s each on 16 vCPUs (AMD EPYC).", "a search of the faces with the learned potential PET-MAD, 5 runs (48 to 50 atoms): 135 to 200 s each on 16 vCPUs (AMD EPYC, Intel Xeon).", "a film's r²SCAN+rVV10 relaxation in VASP, with steps from PET-MAD, 5 runs (48 to 50 atoms): 415 to 1,304 s each on 16 vCPUs (AMD EPYC, Intel Xeon).", "relaxations with the learned potential PET-MAD, 6 runs (48 to 50 atoms): 23 to 72 s each on 8 vCPUs (AMD EPYC, Intel Xeon).", "a film's single points in VASP, in r²SCAN+rVV10, r²SCAN, PBEsol and the LDA, with Bader's charges by critic2, 2 runs (48 to 50 atoms): 600 to 703 s each on 16 vCPUs (AMD EPYC).", "a film's r²SCAN+rVV10 single point in VASP, as a triplet (50 atoms): 877 s on 16 vCPUs (Intel Xeon).", "a film's one-shot HSE06 single point in VASP, after one in r²SCAN+rVV10, 2 runs (48 to 50 atoms): 696 to 728 s each on 16 vCPUs (AMD EPYC, Intel Xeon).", "a film's HSE06 single point in VASP, after one in r²SCAN+rVV10, 2 runs (48 to 50 atoms): 4,384 to 4,729 s each on 32 vCPUs (AMD EPYC, Intel Xeon).", "a crystal's single points in VASP, in r²SCAN+rVV10, r²SCAN, PBEsol and the LDA, with Bader's charges by critic2 (12 atoms): 133 s on 8 vCPUs (AMD EPYC).", "a crystal's one-shot HSE06 single point in VASP, after one in r²SCAN+rVV10, 3 runs (12 atoms): 177 to 210 s each on 8 vCPUs (AMD EPYC).", "a crystal's HSE06 single point in VASP, after one in r²SCAN+rVV10, 3 runs (12 atoms): 884 to 1,308 s each on 32 vCPUs (AMD EPYC).", "a crystal's single points in VASP, in r²SCAN+rVV10, r²SCAN, PBEsol and the LDA, with Bader's charges by critic2, 2 runs (12 atoms): 215 to 322 s each on 16 vCPUs (AMD EPYC).", "a molecule's r²SCAN+rVV10 relaxation in VASP, with steps from PET-MAD, and its single points in the other functionals (2 atoms): 832 s on 16 vCPUs (AMD EPYC)."]}